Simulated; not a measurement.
{"formula": "Al2O3", "space_group": "R-3c", "property": "a dopant's or impurity's charge states, levels and formation energy", "of": {"defect": "Pt on Al's site"}, "series": ["Guests on Al's site in Al2O3 (R-3c)", "Pt on Al's site in different crystals"], "results": {"r²SCAN": {"method": {"name": "r²SCAN supercell at one k-point, searched from several starting structures in PBEsol, with more supplied afterwards, corrected for its size, and set against HSE06's band edges, with the energies of the states that are stable or nearly so from a larger supercell of 190 atoms", "program": "VASP 6.6.1 for the supercells and the alignment of the band edges, and our DFT code for the host's permittivities, gap in HSE06 and competing phases, with our own scripts for the search, the relaxations and the size correction", "known_error": "As it's run here, against 33 measured levels of 4d and 5d metals on a site (21 in Si or Ge), this method was 0.18 eV off on average, or 14% of the gap (35% at worst), and mostly too high, where guessing mid-gap is 26% off. Any that it didn't find in the gap (5) count as at its edge. That passed our mark. The tests of the method as it's run here weren't blind: the calculation, and our rules for which values count, were refined after results on those cases had been seen, though nothing was fitted to them. Formation energies were checked only for 8 interstitial 3d metals in Si, and were 0.43 eV (16%) from measured ones on average, and mostly too low.", "formation_energies": "They are VASP's, all lowered by 0.19 eV, which is our DFT code's difference from it on single points at a charge of +1, each with its own elements. That is because VASP's PAW files here are lighter."}, "values": {"host_band_gap_in_HSE06_eV": 8.11, "stable_charges": [2, 1, 0, -1, -3, -5], "further_charges_may_be_stable": true, "transition_levels": [{"charges": "+2/+1", "above_valence_band_eV": 0.56, "below_conduction_band_eV": 7.55}, {"charges": "+1/0", "above_valence_band_eV": 4.18, "below_conduction_band_eV": 3.93}, {"charges": "0/-1", "above_valence_band_eV": 4.88, "below_conduction_band_eV": 3.23}, {"charges": "-1/-3", "above_valence_band_eV": 6.23, "below_conduction_band_eV": 1.88}, {"charges": "-3/-5", "above_valence_band_eV": 7.11, "below_conduction_band_eV": 1.0}], "formation_energy_with_fermi_level_at_valence_band_top_eV": {"+3": -2.02, "+2": -2.07, "+1": -1.5, "0": 2.68, "-1": 7.57, "-2": 13.84, "-3": 20.03, "-5": 34.24}, "formation_energy_with_fermi_level_in_mid_gap_eV": 2.55, "growth_for_these_energies": {"favours_the_defect": "most", "chemical_potentials_from_elements_at_0_K_eV": {"Pt": 0.0, "Al": -6.62}, "in_equilibrium_with": ["O₂ gas at 1000 K and 1 bar", "solid PtAlO₂ from Alexandria"]}, "unpaired_electrons": {"+2": 1, "+1": 0, "0": 1, "-1": 2, "-3": 0, "-5": 0}, "capture_of_a_carrier": {"charge_before": 0, "captures": "hole", "zero_phonon_line_eV": 4.18, "relaxation_energy_eV": 1.47, "mean_phonon_energy_meV": 74, "huang_rhys_factor": 20.0, "classical_barrier_to_nonradiative_capture_eV": 1.25, "emission_peak_if_radiative_eV": 2.71, "emission_width_at_300_K_eV": 0.82}}, "bader_charges": {"method": "Bader's partition of r²SCAN's density in our DFT code, on VASP's structures and spins, in units of e. They are usually much smaller than formal charges.", "by_the_cell's_charge": {"+2": {"guest": 1.79, "atom_that_it_replaces": 2.6, "nearest_neighbours": [{"element": "O", "count": 6, "mean_charge": -1.37, "in_the_perfect_crystal": -1.73}]}, "+1": {"guest": 1.6, "atom_that_it_replaces": 2.6, "nearest_neighbours": [{"element": "O", "count": 6, "mean_charge": -1.44, "in_the_perfect_crystal": -1.73}]}, "0": {"guest": 1.26, "atom_that_it_replaces": 2.6, "nearest_neighbours": [{"element": "O", "count": 6, "mean_charge": -1.52, "in_the_perfect_crystal": -1.73}]}, "−1": {"guest": 0.9, "atom_that_it_replaces": 2.6, "nearest_neighbours": [{"element": "O", "count": 6, "mean_charge": -1.6, "in_the_perfect_crystal": -1.73}]}, "−3": {"guest": -0.28, "atom_that_it_replaces": 2.6, "nearest_neighbours": [{"element": "O", "count": 3, "mean_charge": -1.62, "in_the_perfect_crystal": -1.73}]}, "−5": {"guest": -1.6, "atom_that_it_replaces": 2.6, "nearest_neighbours": [{"element": "Al", "count": 3, "mean_charge": 2.53, "in_the_perfect_crystal": 2.6}, {"element": "O", "count": 4, "mean_charge": -1.7, "in_the_perfect_crystal": -1.73}]}}}, "second_code": {"method": "Our DFT code repeated the stable states in r²SCAN as single points on VASP's structures and spins, with its own PAW files and its own energies of the elements. It then searched each for a lower electronic state, with the spin free and the atoms held. The structures, the band edges, any change in a larger supercell and any hydrogen-like estimate are taken from the first calculation, so those aren't checked.", "levels_above_valence_band": {"(+2/+1)": {"VASP_eV": 0.56, "dft_eV": 0.61, "difference_as_percent_of_the_gap": 0.6}, "(+1/0)": {"VASP_eV": 4.18, "dft_eV": 4.23, "difference_as_percent_of_the_gap": 0.6}, "(0/−1)": {"VASP_eV": 4.88, "dft_eV": 4.9, "difference_as_percent_of_the_gap": 0.2}, "(−1/−3)": {"VASP_eV": 6.23, "dft_eV": 6.21, "difference_as_percent_of_the_gap": -0.3}, "(−3/−5)": {"VASP_eV": 7.11, "dft_eV": 7.09, "difference_as_percent_of_the_gap": -0.2}}, "formation_energy_from_the_elements_in_mid_gap": {"VASP_eV": 9.36, "dft_eV": 9.17, "difference_as_percent": -2.1}, "search_by_charge": {"+2": "It found no state more than 0.05 eV lower.", "+1": "It found no state more than 0.05 eV lower.", "0": "It found no state more than 0.05 eV lower.", "−1": "It found no state more than 0.05 eV lower.", "−3": "It found no state more than 0.05 eV lower.", "−5": "It found no state more than 0.05 eV lower."}}, "g0w0": {"method": "Our DFT code ran G₀W₀ from r²SCAN, without spin–orbit coupling, on the host's own cell, with a k-mesh of 3×3×3, and on the defect's closed shells, with the supercell's 80 sites and one k-point. A closed shell's quasiparticle gives the level with the atoms held, and our own code corrects that for the cell's size, taking its charge as a point. VASP's energy of the relaxation that follows is added where an electron leaves, and subtracted where one arrives. A level that takes several electrons at once is the mean of its steps. These levels weren't converged in the cell's size or checked against measurements, and a d or f level can depend strongly on the functional from which G₀W₀ starts.", "host's_gap_eV": 9.68, "levels": {"(+2/+1)": {"r²SCAN's_level_as_percent_of_HSE06's_gap": 7, "G₀W₀'s_level_above_its_valence_band_eV": 0.61, "as_percent_of_its_gap": 6, "steps": [{"from_charge": 1, "to_charge": 2, "G₀W₀'s_level_with_the_atoms_held_eV": 0.04, "r²SCAN's_relaxation_energy_eV": 0.56, "change_in_a_larger_supercell_eV": 0.01}]}, "(+1/0)": {"r²SCAN's_level_as_percent_of_HSE06's_gap": 52, "no_value_in_G₀W₀": "A run gave no result."}}}}, "HSE06": {"method": {"name": "HSE06 supercell at one k-point, with the atoms relaxed from where r²SCAN left them after a search in PBEsol, and also from where the other hybrid did, and from the structures that were supplied afterwards, and corrected for its size, with r²SCAN's changes of energy in a larger supercell of 190 atoms", "program": "Our DFT code, after the semilocal runs in VASP 6.6.1, with our own scripts for the search, the relaxations and the size correction", "known_error": "As it's run here, against 33 measured levels of 4d and 5d metals on a site (21 in Si or Ge), this method was 0.12 eV off on average, or 10% of the gap (32% at worst), and mostly too high, where guessing mid-gap is 26% off. Any that it didn't find in the gap (6) count as at its edge. That passed our mark. The tests of the method as it's run here weren't blind: the calculation, and our rules for which values count, were refined after results on those cases had been seen, though nothing was fitted to them."}, "values": {"host_band_gap_eV": 8.12, "stable_charges": [2, 1, 0, -1, -2, -3, -5], "transition_levels": [{"charges": "+2/+1", "above_valence_band_eV": 0.1, "below_conduction_band_eV": 8.02}, {"charges": "+1/0", "above_valence_band_eV": 4.06, "below_conduction_band_eV": 4.06}, {"charges": "0/-1", "above_valence_band_eV": 4.76, "below_conduction_band_eV": 3.36}, {"charges": "-1/-2", "above_valence_band_eV": 6.1, "below_conduction_band_eV": 2.02}, {"charges": "-2/-3", "above_valence_band_eV": 6.13, "below_conduction_band_eV": 1.99}, {"charges": "-3/-5", "above_valence_band_eV": 7.07, "below_conduction_band_eV": 1.05}], "capture_of_a_carrier": {"charge_before": 1, "captures": "electron", "zero_phonon_line_eV": 4.06, "relaxation_energy_eV": 1.63, "mean_phonon_energy_meV": 83, "huang_rhys_factor": 19.6, "classical_barrier_to_nonradiative_capture_eV": 0.91, "emission_peak_if_radiative_eV": 2.43, "emission_width_at_300_K_eV": 0.9}}}, "DD-RSH-CAM": {"method": {"name": "DD-RSH-CAM supercell at one k-point, with the atoms relaxed from where r²SCAN left them after a search in PBEsol, and also from where the other hybrid did, and from the structures that were supplied afterwards, and corrected for its size, with r²SCAN's changes of energy in a larger supercell of 190 atoms", "program": "Our DFT code, after the semilocal runs in VASP 6.6.1, with our own scripts for the search, the relaxations and the size correction", "known_error": "As it's run here, against 31 measured levels of 4d and 5d metals on a site (21 in Si or Ge), this method was 0.17 eV off on average, or 13% of the gap (32% at worst), and mostly too high, where guessing mid-gap is 25% off. Any that it didn't find in the gap (6) count as at its edge. That passed our mark. It gave no value for 2 more. The tests of the method as it's run here weren't blind: the calculation, and our rules for which values count, were refined after results on those cases had been seen, though nothing was fitted to them."}, "values": {"host_band_gap_eV": 9.99, "stable_charges": [3, 2, 1, 0, -1, -2, -3, -5], "further_charges_may_be_stable": true, "transition_levels": [{"charges": "+3/+2", "above_valence_band_eV": 0.62, "below_conduction_band_eV": 9.37}, {"charges": "+2/+1", "above_valence_band_eV": 1.14, "below_conduction_band_eV": 8.85}, {"charges": "+1/0", "above_valence_band_eV": 5.08, "below_conduction_band_eV": 4.91}, {"charges": "0/-1", "above_valence_band_eV": 5.69, "below_conduction_band_eV": 4.3}, {"charges": "-1/-2", "above_valence_band_eV": 7.5, "below_conduction_band_eV": 2.49}, {"charges": "-2/-3", "above_valence_band_eV": 7.65, "below_conduction_band_eV": 2.34}, {"charges": "-3/-5", "above_valence_band_eV": 8.47, "below_conduction_band_eV": 1.52}], "capture_of_a_carrier": {"charge_before": 0, "captures": "hole", "zero_phonon_line_eV": 5.08, "relaxation_energy_eV": 1.7, "mean_phonon_energy_meV": 77, "huang_rhys_factor": 22.0, "classical_barrier_to_nonradiative_capture_eV": 1.68, "emission_peak_if_radiative_eV": 3.38, "emission_width_at_300_K_eV": 0.9}}}}, "agreement": "The functionals r²SCAN, HSE06 and DD-RSH-CAM agree that this defect can turn positive (a donor level) or negative (an acceptor level), but not on its charges: in r²SCAN it is stable at a charge of +2, +1, 0, −1, −3 and −5; in HSE06 at +2, +1, 0, −1, −2, −3 and −5; in DD-RSH-CAM at +3, +2, +1, 0, −1, −2, −3 and −5. A level counts here however deep it is, and needn't dope the crystal. Further charges may be stable in r²SCAN and DD-RSH-CAM. Of the levels that can be compared, (+2/+1) differs most: r²SCAN, HSE06 and DD-RSH-CAM put it 7%, 1% and 11% of the way up their gaps, and differ by 10% of the gap. These results aren't independent: they share the structures that were supplied, the hybrids otherwise start from r²SCAN's structures and spins, or from each other's, and try no other charge, and r²SCAN takes HSE06's band edges.", "formation_energy_from_the_elements_in_mid_gap": {"about": "The guest comes from its element at 0 K, and any atom that it replaces returns to its own, so no compound limits their chemical potentials. The Fermi level is in the middle of HSE06's gap, and each method has its own lowest charge there. The elements have r²SCAN's structures and magnetic orders in each method, but for weak moments and moves worth under 0.05 eV, and any change that r²SCAN found in a larger supercell is added in each. Unless it's noted otherwise, the r²SCAN and rev-vdW-DF2 values are VASP's, shifted by our DFT code's difference from it on single points in r²SCAN. The HSE06 value comes from the same code and supercells as its levels, with no dispersion forces. The rev-vdW-DF2 value comes from single points in VASP on r²SCAN's structures and spins, at each charge within 0.5 eV of the lowest in r²SCAN. HSE06's and rev-vdW-DF2's formation energies haven't been checked against measurements. The charge in mid-gap is +1 in r²SCAN, 0 in HSE06, +1 in rev-vdW-DF2. HSE06's value rests on elemental Pt, and a hybrid is poorly suited to a metal with partly filled d bands.", "r²SCAN": {"program": "VASP, shifted towards our DFT code", "charge": 1, "energy_eV": 9.17}, "HSE06": {"program": "our DFT code", "charge": 0, "energy_eV": 9.03, "by_charge_with_fermi_level_at_valence_band_top_eV": {"+2": 4.87, "+1": 4.97, "0": 9.03, "−1": 13.79, "−2": 19.88, "−3": 26.01, "−5": 40.15}}, "rev-vdW-DF2": {"program": "VASP, shifted towards our DFT code", "charge": 1, "energy_eV": 9.03}, "agreement": {"on_the_sign": "they agree", "spread_eV": 0.14, "spread_as_percent_of_the_mean_size": 2}}, "explaining_quantities": {"about": "These are for the first supercell, and the charges that came out stable, except those whose energy is only an estimate. Each functional relaxes from the last one's structure, and stops once it's predicted to gain under 8 meV more (16 in r²SCAN, after its first step), so distances may be a few hundredths of an Å off its own minimum, or still the last one's. One k-point can split bonds that should be equal, by as much as 6% for a soft centre in a narrow gap, and so a splitting of that size doesn't show a real distortion. A guest's move off its site may be false too. Orbitals are Kohn–Sham ones at the supercell's one k-point, which misses the band edges, and count from that functional's own valence-band top with no correction for the cell's charge, so they aren't transition levels. The nearest atoms needn't all be bonded.", "host_band_edges_on_r²SCAN's_structure_with_the_mean_potentials_aligned": {"r²SCAN": {"valence_band_top_eV": 0.0, "conduction_band_bottom_eV": 7.15}, "HSE06": {"valence_band_top_eV": -0.88, "conduction_band_bottom_eV": 7.23}}, "host_static_permittivity_in_r²SCAN_principal_values": [9.4, 9.4, 11.4], "r²SCAN": {"moments_and_shares": "within VASP's atomic spheres", "nearest_atoms_of_the_replaced_atom_Å": {"O": [1.86, 1.86, 1.86, 1.97, 1.97, 1.97]}, "by_charge": {"+2": {"nearest_atoms_Å": {"O": [1.93, 1.97, 1.98, 1.99, 1.99, 1.99]}, "guest_off_its_site_Å": 0.08, "largest_move_of_a_host_atom_Å": 0.17, "the_cell's_moment_μB": 1, "moment_on_the_guest_μB": 0.33, "highest_filled_orbital": {"eV": -0.07, "percent_on_the_guest": 27}, "lowest_empty_orbital": {"eV": 0.21, "percent_on_the_guest": 38}}, "+1": {"nearest_atoms_Å": {"O": [2.0, 2.0, 2.0, 2.01, 2.01, 2.01]}, "guest_off_its_site_Å": 0.07, "largest_move_of_a_host_atom_Å": 0.12, "the_cell's_moment_μB": 0, "highest_filled_orbital": {"eV": 0.27, "percent_on_the_guest": 45}, "lowest_empty_orbital": {"eV": 3.89, "percent_on_the_guest": 58}}, "0": {"nearest_atoms_Å": {"O": [2.01, 2.01, 2.05, 2.05, 2.14, 2.21]}, "guest_off_its_site_Å": 0.02, "largest_move_of_a_host_atom_Å": 0.28, "the_cell's_moment_μB": 1, "moment_on_the_guest_μB": 0.6, "highest_filled_orbital": {"eV": 3.16, "percent_on_the_guest": 57}, "lowest_empty_orbital": {"eV": 4.24, "percent_on_the_guest": 61}}, "-1": {"nearest_atoms_Å": {"O": [2.09, 2.09, 2.1, 2.24, 2.24, 2.24]}, "guest_off_its_site_Å": 0.11, "largest_move_of_a_host_atom_Å": 0.29, "the_cell's_moment_μB": 2, "moment_on_the_guest_μB": 1.33, "highest_filled_orbital": {"eV": 3.53, "percent_on_the_guest": 61}, "lowest_empty_orbital": {"eV": 5.39, "percent_on_the_guest": 73}}, "-3": {"nearest_atoms_Å": {"O": [1.96, 1.99, 2.36, 2.68, 2.68], "Al": [2.41]}, "guest_off_its_site_Å": 1.0, "largest_move_of_a_host_atom_Å": 0.49, "the_cell's_moment_μB": 0, "highest_filled_orbital": {"eV": 4.05, "percent_on_the_guest": 67}, "lowest_empty_orbital": {"eV": 8.11, "percent_on_the_guest": 20}}, "-5": {"nearest_atoms_Å": {"Al": [2.25, 2.33, 2.38], "O": [2.34, 2.47, 2.71, 2.73, 2.77, 2.79]}, "guest_off_its_site_Å": 1.29, "largest_move_of_a_host_atom_Å": 2.52, "the_cell's_moment_μB": 0, "highest_filled_orbital": {"eV": 3.24, "percent_on_the_guest": 71}, "lowest_empty_orbital": {"eV": 8.02, "percent_on_the_guest": 21}}}}, "HSE06": {"moments_and_shares": "Hirshfeld's and Voronoi's, in our DFT code", "nearest_atoms_of_the_replaced_atom_Å": {"O": [1.86, 1.86, 1.86, 1.97, 1.97, 1.97]}, "by_charge": {"+2": {"nearest_atoms_Å": {"O": [1.9, 1.95, 1.95, 1.96, 1.96, 1.98]}, "guest_off_its_site_Å": 0.09, "largest_move_of_a_host_atom_Å": 0.17, "the_cell's_moment_μB": 1, "moment_on_the_guest_μB": 0.39, "highest_filled_orbital": {"eV": -0.13, "percent_on_the_guest": 16}, "lowest_empty_orbital": {"eV": 1.18, "percent_on_the_guest": 36}}, "+1": {"nearest_atoms_Å": {"O": [1.98, 1.98, 1.98, 1.98, 1.98, 1.98]}, "guest_off_its_site_Å": 0.09, "largest_move_of_a_host_atom_Å": 0.12, "the_cell's_moment_μB": 0, "highest_filled_orbital": {"eV": 0.21, "percent_on_the_guest": 34}, "lowest_empty_orbital": {"eV": 5.5, "percent_on_the_guest": 50}}, "0": {"nearest_atoms_Å": {"O": [1.99, 1.99, 2.03, 2.03, 2.13, 2.19]}, "guest_off_its_site_Å": 0.03, "largest_move_of_a_host_atom_Å": 0.26, "the_cell's_moment_μB": 1, "moment_on_the_guest_μB": 0.6, "highest_filled_orbital": {"eV": 3.18, "percent_on_the_guest": 48}, "lowest_empty_orbital": {"eV": 5.89, "percent_on_the_guest": 54}}, "-1": {"nearest_atoms_Å": {"O": [2.09, 2.09, 2.09, 2.22, 2.22, 2.22]}, "guest_off_its_site_Å": 0.09, "largest_move_of_a_host_atom_Å": 0.27, "the_cell's_moment_μB": 2, "moment_on_the_guest_μB": 1.33, "highest_filled_orbital": {"eV": 3.54, "percent_on_the_guest": 51}, "lowest_empty_orbital": {"eV": 6.87, "percent_on_the_guest": 63}}, "-2": {"nearest_atoms_Å": {"O": [1.98, 2.0, 2.13, 2.53, 2.75], "Al": [2.73]}, "guest_off_its_site_Å": 0.73, "largest_move_of_a_host_atom_Å": 0.46, "the_cell's_moment_μB": 1, "moment_on_the_guest_μB": 0.69, "highest_filled_orbital": {"eV": 3.73, "percent_on_the_guest": 57}, "lowest_empty_orbital": {"eV": 6.47, "percent_on_the_guest": 62}}, "-3": {"nearest_atoms_Å": {"O": [1.95, 1.97, 2.34, 2.69, 2.7], "Al": [2.43]}, "guest_off_its_site_Å": 0.98, "largest_move_of_a_host_atom_Å": 0.48, "the_cell's_moment_μB": 0, "highest_filled_orbital": {"eV": 4.35, "percent_on_the_guest": 53}, "lowest_empty_orbital": {"eV": 9.17, "percent_on_the_guest": 7}}, "-5": {"nearest_atoms_Å": {"Al": [2.27, 2.34, 2.39], "O": [2.33, 2.45, 2.71, 2.73, 2.76, 2.79]}, "guest_off_its_site_Å": 1.28, "largest_move_of_a_host_atom_Å": 2.52, "the_cell's_moment_μB": 0, "highest_filled_orbital": {"eV": 3.47, "percent_on_the_guest": 50}, "lowest_empty_orbital": {"eV": 8.97, "percent_on_the_guest": 12}}}}, "DD-RSH-CAM": {"moments_and_shares": "Hirshfeld's and Voronoi's, in our DFT code", "nearest_atoms_of_the_replaced_atom_Å": {"O": [1.86, 1.86, 1.86, 1.97, 1.97, 1.97]}, "by_charge": {"+3": {"nearest_atoms_Å": {"O": [1.91, 1.92, 1.93, 1.94, 1.96, 1.96]}, "guest_off_its_site_Å": 0.13, "largest_move_of_a_host_atom_Å": 0.21, "the_cell's_moment_μB": 2, "moment_on_the_guest_μB": 0.24, "highest_filled_orbital": {"eV": -0.24, "percent_on_the_guest": 5}, "lowest_empty_orbital": {"eV": 3.77, "percent_on_the_guest": 8}}, "+2": {"nearest_atoms_Å": {"O": [1.89, 1.94, 1.96, 1.96, 1.97, 1.97]}, "guest_off_its_site_Å": 0.1, "largest_move_of_a_host_atom_Å": 0.19, "the_cell's_moment_μB": 1, "moment_on_the_guest_μB": 0.18, "highest_filled_orbital": {"eV": -0.12, "percent_on_the_guest": 15}, "lowest_empty_orbital": {"eV": 3.89, "percent_on_the_guest": 17}}, "+1": {"nearest_atoms_Å": {"O": [1.97, 1.97, 1.97, 1.98, 1.98, 1.98]}, "guest_off_its_site_Å": 0.09, "largest_move_of_a_host_atom_Å": 0.13, "the_cell's_moment_μB": 0, "highest_filled_orbital": {"eV": 0.07, "percent_on_the_guest": 28}, "lowest_empty_orbital": {"eV": 7.78, "percent_on_the_guest": 51}}, "0": {"nearest_atoms_Å": {"O": [1.99, 1.99, 2.02, 2.02, 2.14, 2.19]}, "guest_off_its_site_Å": 0.03, "largest_move_of_a_host_atom_Å": 0.26, "the_cell's_moment_μB": 1, "moment_on_the_guest_μB": 0.64, "highest_filled_orbital": {"eV": 3.0, "percent_on_the_guest": 45}, "lowest_empty_orbital": {"eV": 8.1, "percent_on_the_guest": 55}}, "-1": {"nearest_atoms_Å": {"O": [2.09, 2.09, 2.09, 2.21, 2.21, 2.21]}, "guest_off_its_site_Å": 0.08, "largest_move_of_a_host_atom_Å": 0.27, "the_cell's_moment_μB": 2, "moment_on_the_guest_μB": 1.39, "highest_filled_orbital": {"eV": 3.28, "percent_on_the_guest": 48}, "lowest_empty_orbital": {"eV": 9.4, "percent_on_the_guest": 65}}, "-2": {"nearest_atoms_Å": {"O": [2.0, 2.02, 2.13, 2.53, 2.73, 2.73]}, "guest_off_its_site_Å": 0.69, "largest_move_of_a_host_atom_Å": 0.46, "the_cell's_moment_μB": 1, "moment_on_the_guest_μB": 0.75, "highest_filled_orbital": {"eV": 3.84, "percent_on_the_guest": 66}, "lowest_empty_orbital": {"eV": 9.05, "percent_on_the_guest": 63}}, "-3": {"nearest_atoms_Å": {"O": [1.94, 1.97, 2.36, 2.68, 2.69], "Al": [2.43]}, "guest_off_its_site_Å": 0.97, "largest_move_of_a_host_atom_Å": 0.49, "the_cell's_moment_μB": 0, "highest_filled_orbital": {"eV": 4.86, "percent_on_the_guest": 55}, "lowest_empty_orbital": {"eV": 11.17, "percent_on_the_guest": 5}}, "-5": {"nearest_atoms_Å": {"Al": [2.27, 2.35, 2.39], "O": [2.35, 2.49, 2.71, 2.74, 2.76, 2.79]}, "guest_off_its_site_Å": 1.29, "largest_move_of_a_host_atom_Å": 2.53, "the_cell's_moment_μB": 0, "highest_filled_orbital": {"eV": 3.89, "percent_on_the_guest": 43}, "lowest_empty_orbital": {"eV": 10.93, "percent_on_the_guest": 12}}}}}, "structure": {"host": {"relaxed_in": "r²SCAN", "relaxed_by": "our DFT code", "cell": {"a": 4.759, "c": 12.996}, "sites": [["Al", "12c", 0, 0, 0.1481], ["O", "18e", 0.3064, 0, 0.25]], "starting_structure": "a measured one from the Crystallography Open Database"}, "defect_in_r²SCAN": {"supercell_vectors_Å": [[-4.759, -8.244, 0.0], [-9.519, 0.0, 0.0], [-4.759, -2.748, -8.664]], "the_16_nearest_atoms_from_the_guest_by_charge_Å": {"+2": [["O", -1.68, 0.07, -0.96], ["O", 0.8, -1.54, -0.93], ["O", 0.96, 1.44, -0.95], ["O", 1.53, 0.04, 1.27], ["O", -0.7, -1.33, 1.3], ["O", -0.77, 1.29, 1.31], ["Al", 0.0, 0.0, 2.74], ["Al", -2.45, 1.44, 0.41], ["Al", 0.02, -2.84, 0.4], ["Al", 2.48, 1.43, 0.4], ["O", -1.64, 2.62, -0.9], ["O", -1.42, -2.75, -0.91], ["O", 3.11, 0.13, -0.91], ["Al", -0.01, 2.8, -1.79], ["Al", -2.39, -1.44, -1.8], ["Al", 2.45, -1.37, -1.79]], "+1": [["O", -1.76, 0.11, -0.94], ["O", 0.79, -1.58, -0.93], ["O", 0.97, 1.47, -0.94], ["O", -0.79, 1.3, 1.31], ["O", -0.73, -1.34, 1.31], ["O", 1.52, 0.04, 1.31], ["Al", 0.0, 0.0, 2.69], ["Al", -2.45, 1.4, 0.4], ["Al", 0.01, -2.82, 0.4], ["Al", 2.44, 1.42, 0.4], ["O", -1.44, -2.74, -0.91], ["O", -1.65, 2.63, -0.91], ["O", 3.1, 0.12, -0.91], ["Al", -2.4, -1.41, -1.78], ["Al", 2.42, -1.37, -1.78], ["Al", -0.02, 2.78, -1.78]], "0": [["O", 0.79, -1.6, -0.9], ["O", 0.99, 1.5, -0.9], ["O", -0.73, -1.34, 1.37], ["O", -0.8, 1.32, 1.36], ["O", -1.93, 0.14, -0.92], ["O", 1.61, 0.08, 1.52], ["Al", 0.03, 0.01, 2.68], ["Al", 2.4, 1.39, 0.49], ["Al", 0.0, -2.79, 0.46], ["Al", -2.44, 1.39, 0.44], ["O", 3.08, 0.12, -0.84], ["O", -1.47, -2.73, -0.85], ["O", -1.67, 2.64, -0.86], ["Al", 2.41, -1.37, -1.72], ["Al", -0.03, 2.78, -1.72], ["Al", -2.43, -1.38, -1.71]], "-1": [["O", 0.85, -1.73, -0.8], ["O", 1.08, 1.61, -0.8], ["O", -1.93, 0.13, -0.81], ["O", 1.59, 0.06, 1.57], ["O", -0.85, 1.35, 1.58], ["O", -0.75, -1.41, 1.57], ["Al", 0.0, 0.0, 2.71], ["Al", 0.01, -2.76, 0.59], ["Al", 2.38, 1.39, 0.58], ["Al", -2.39, 1.37, 0.59], ["O", 3.1, 0.11, -0.73], ["O", -1.46, -2.74, -0.73], ["O", -1.65, 2.63, -0.73], ["Al", 2.41, -1.39, -1.6], ["Al", 0.0, 2.78, -1.6], ["Al", -2.41, -1.4, -1.6]], "-3": [["O", 1.49, 1.27, 0.05], ["O", -1.94, -0.42, 0.1], ["O", 1.03, -2.13, 0.03], ["Al", 0.14, 2.29, -0.74], ["O", -0.68, 1.18, -2.31], ["O", -0.65, 0.97, 2.42], ["Al", -2.22, 0.95, -1.25], ["Al", -2.12, 0.96, 1.4], ["O", -1.58, 2.32, 0.04], ["Al", 0.18, -0.37, -2.8], ["O", 1.91, -0.5, -2.11], ["O", -0.77, -1.84, -2.14], ["O", 1.75, -0.37, 2.35], ["O", -0.58, -1.73, 2.33], ["Al", -2.26, -1.86, -0.81], ["Al", 2.57, 0.92, 1.44]], "-5": [["Al", -0.47, 2.09, -0.69], ["Al", 1.9, 0.42, 1.29], ["O", -2.24, -0.7, -0.08], ["Al", 1.74, 0.67, -1.48], ["O", 0.26, -2.45, -0.04], ["O", -1.32, 0.49, 2.31], ["O", 1.11, -0.84, 2.35], ["O", 1.17, -1.07, -2.27], ["O", -1.32, 0.59, -2.39], ["O", 2.74, -0.84, 0.03], ["O", -2.21, 1.88, -0.04], ["Al", 1.85, -2.16, -0.81], ["Al", -2.78, 0.49, 1.28], ["O", 1.34, 2.54, -1.21], ["O", 1.13, 2.04, 2.12], ["Al", -2.83, 0.52, -1.36]]}}}, "notes": {"on all the methods": ["Charges from +3 to −5 were calculated, in a supercell of 80 atoms whose images lie 9.5 Å apart. There, at one mean-value k-point, away from Γ, VASP relaxed 106 defect structures with PBEsol, and then, with r²SCAN, the best at each charge that the defect held. A relaxation stops, often at its first step in the second functional, once it is predicted to gain under 4 meV more in the first or 8 meV in the second (16 after its first step), and that gain is counted. One that runs out of steps may have up to 50 meV left. The size correction (after Kumagai and Oba) uses a static permittivity of 9.4 to 11.4 by axis. Of the structures in PBEsol, 48 began from random distortions, at charges of +3, +2, +1, 0, −1, −2, −3 and −5, and one of these came to no usable end. Where PBEsol left other forms near the best there, the lowest few were relaxed in r²SCAN too. Last, ten in PBEsol began from the best structure of a nearby charge. That stage found no clearly lower state that is counted. After all that, two more structures were supplied, since other runs of ours suggested a lower state or a further stable charge. At −4 and −5 there were two from a separate search of ours for the same defect, in r²SCAN and HSE06, whose moves of the atoms were copied from a wider supercell. Each was relaxed in r²SCAN in the first supercell and, if it was sound there, in the larger one, which decides. That lowered r²SCAN's own state by 0.41 eV at −4 and 0.96 eV at −5. No such find was supplied at other charges, whose changes in the larger supercell stay as they were.", "Only the nearest neighbours are listed, so longer bonds may be left out.", "Every value leaves out spin–orbit coupling, which in r²SCAN hardly changes the host's gap. It is strong in the 5d shell of Pt, so any level or spin that involves that shell is less sure.", "The host was relaxed with its symmetry kept. On a coarser k-mesh that both codes took, VASP's gap with the supercell's PAW files differs from our DFT code's in HSE06 by −0.025 eV (−0.3%), and in DD-RSH-CAM by −0.117 eV (−1.2%). The conduction-band bottom is set by our DFT code's gap, so depths below it from VASP's cells would change by as much against VASP's own.", "DD-RSH-CAM's share of exact exchange comes from the electronic permittivity in r²SCAN, and wasn't made self-consistent. Fitted to the screening in the random-phase approximation on r²SCAN's bands, its inverse range is 1.56 Å⁻¹.", "The search can still miss a lower structure. In 91 settled defects of a random sample, twelve further random starting structures at each charge that they held lowered the least energy at some Fermi level by over 0.1 eV in 11, in r²SCAN's first supercell. The median of those falls was 0.4 eV (17% of the gap), and the largest 1.9 eV. Counting unstable charges too, 27 of 424 states fell by over 0.1 eV. This record's values include no such further random structures.", "To scale any error here, 0.1 eV is 1.2% of this crystal's gap in HSE06. The tests and other runs of ours that the methods' notes cite mostly used earlier builds of the programs."], "on r²SCAN": ["Aligned by the mean electrostatic potential, HSE06's valence-band top lies 0.88 eV below r²SCAN's, and its conduction-band bottom 0.07 eV above r²SCAN's, whose gap is 7.15 eV with the supercell's settings. Unless it is said below, a deep level stays put while those edges move, so its depth changes by that edge's shift.", "With r²SCAN, VASP also relaxed the states that are stable or nearly so in a larger supercell, of 190 atoms whose images lie 12.7 Å apart, and corrected them likewise. That changed their energies by −0.01 eV at +2, 0.00 eV at +1, −0.05 eV at 0, −0.14 eV at −1, −0.26 eV at −2, −0.36 eV at −3, −0.19 eV at −4 and −0.53 eV at −5. One more state was run in that cell, but at a charge of +3, a carrier that was held in the first cell didn't stay localised there by our test, which can be too strict, so its energy is less sure. The results include those changes, while the structures and the relaxation that follows a capture are the first cell's. Any other charge takes the change of the nearest one that was repeated. Counting from the valence-band top, the first cell alone gave (+2/+1) at 0.56 eV; (+1/0) at 4.23 eV; (0/−1) at 4.98 eV; (−1/−3) at 6.34 eV; (−3/−5) at 7.20 eV. A still larger cell might move (−1/−3) by up to as much again, either way.", "The level (−1/−3) takes more than one electron at once, but there the charge −2 lies 0.04 eV higher, so near that a negative U isn't shown. The level (−3/−5) takes more than one electron at once (negative U), and there the charge −4 lies 1.22 eV higher.", "At a charge of +1, it has 6 O at 2.00 Å, where Al had 6 O at 1.86 to 1.97 Å. At a charge of 0, with one unpaired electron and 63% of the atoms' spin on one Pt, it has 6 O at 2.01 to 2.21 Å, where Al had 6 O at 1.86 to 1.97 Å. At a charge of +2, with one unpaired electron and 54% of the atoms' spin on one Pt and one O, it has 6 O at 1.93 to 1.99 Å, where Al had 6 O at 1.86 to 1.97 Å. At a charge of −1, with two unpaired electrons and 69% of the atoms' spin on one Pt, it has 6 O at 2.09 to 2.24 Å, where Al had 6 O at 1.86 to 1.97 Å. At a charge of −3, it has 3 O at 1.96 to 2.36 Å, where Al had 6 O at 1.86 to 1.97 Å (of which 3 O are now 2.68 to 2.96 Å away), and lies 1.0 Å off the site.", "At a charge of 0 the defect can capture a hole from the valence-band top, which frees 4.18 eV. The atoms then move, by 1.6 amu^½ Å in mass-weighted distance, and give 1.47 eV to phonons, so the emission peaks at 2.71 eV. Of that relaxation, 0.46 eV is the correction for the cell's size, mostly for the ions' polarisation beyond it. The motion and its forces are only those within the cell. By the forces that set off that motion, the phonons' mean energy is 74 meV, and so the Huang–Rhys factor is 20. That makes the band 0.78 eV wide at half its height in the cold, and 0.82 eV at 300 K. The two states' parabolas cross 1.2 eV up, which is the classical barrier to capture without light. Any error in HSE06's gap passes into these energies. Stiff modes rule the phonons' mean energy, so the Huang–Rhys factor is a lower bound. This isn't the light of a transition within Pt's own d or f shells, which wasn't calculated. The hole is taken from its band's edge, though by this method it first traps itself in this crystal, by 0.80 eV, which would lower the zero-phonon line by as much. In our tests of an earlier version of this method in GaN, emission peaks were 0.15 to 0.9 eV too low, or 4 to 26% of its gap.", "Where Pt has a partly filled d or f shell, its levels are less sure, since r²SCAN misplaces such a shell. At a charge of −5 the correction for the cell's size is 4.3 eV. It takes the charge as a point, and hasn't been tested here at so high a charge, so what rests on that state is less sure than usual.", "With the Fermi level at the valence-band top, the formation energy is 28.36 eV at a charge of −4. By these runs that charge is never stable.", "O₂ is taken as no richer than at 1000 K and 1 bar, and all else is at 0 K. With the Fermi level less than 1.50 eV above the valence-band top, or less than 1.43 eV below the conduction-band bottom, its energy is below zero, so it would form until it had pushed the Fermi level back.", "At a charge of +3, where it isn't stable, the last carriers may be the band's own, which only so small a cell holds near the defect. The size correction reaches 4.3 eV in the first supercell, so the energy at a charge of +3, −3 and −5 is less sure. The level (+2/+1) lies inside r²SCAN's own valence band, and would leave the gap if it moved with that edge to HSE06's. By this method, the last hole at a charge of +2 is bound hardly more deeply, if at all, than one that traps itself in the perfect crystal, which gains 0.80 eV with its self-interaction avoided. So it may belong or pass to the host, and that charge may not be stable. Its structure at a charge of −5 isn't described here, and may differ by bonds that are broken or made. HSE06 often makes so wide a gap too narrow, by a few tenths of an eV or, in the widest, by over 2 eV, so levels may lie further from one edge or both than is given, and one just inside the true gap may be missed. The edges' error also passes into the formation energies of charged states, and of those with a shallow or localised carrier.", "The chemical potentials rest on energies at 0 K in r²SCAN, by our DFT code, of the elements, the host and any competing phases, each relaxed within its symmetry and searched for lower magnetic states in small cells. Those phases were picked from lists of known and predicted crystals by earlier calculations and learned potentials' estimates, so one may have been missed. Unmeasured cells that seem to be only the host with a little of the guest weren't counted.", "The potentials depend on a compound of which our lists have no measured structure. If it isn't really so stable, the defect would usually cost less."], "on HSE06": ["Our DFT code then relaxed the perfect cell and twelve of the defect's structures in HSE06, on the same lattice. The perfect cell's atoms hardly moved. The valence-band top and the gap of 8.12 eV are HSE06's by our DFT code for the crystal's own cell, whose atoms were relaxed likewise, but on a k-mesh and with its symmetry kept. That widened the gap by 0.01 eV.", "At each structure's end our DFT code searched for a lower electronic state, with the net spin free. The atoms were held in that search, so it can miss a state that is lower only once they have moved. For the states that count it found none more than 0.03 eV lower.", "At a charge of −5 the defect was also relaxed from the structure and spin that it has in DD-RSH-CAM, which gave no clearly lower state that it holds tightly. Last, this hybrid relaxed the defect straight from each supplied structure. At −4 and −5 that gave the state that counts, whose gain on relaxing is from there.", "With r²SCAN, VASP also relaxed the states that are stable or nearly so in a larger supercell, of 190 atoms whose images lie 12.7 Å apart, and corrected them likewise. That changed their energies by −0.01 eV at +2, 0.00 eV at +1, −0.05 eV at 0, −0.14 eV at −1, −0.26 eV at −2, −0.36 eV at −3, −0.19 eV at −4 and −0.53 eV at −5. One more state was run in that cell, but at a charge of +3, a carrier that was held in the first cell didn't stay localised there by our test, which can be too strict, so its energy is less sure. HSE06 wasn't run in that cell, and its energies at those charges are given the same changes. A still larger cell might move a level by up to as much again, either way. Any other charge takes the change of the nearest one that was repeated.", "As the Fermi level rises through the gap, the defect's charge goes from +2 to +1, then 0, then −1, then −2, then −3, then −5. (+2/+1) lies 0.10 eV above the valence-band top and 8.02 eV below the conduction-band bottom. (+1/0) lies 4.06 eV above the valence-band top and 4.06 eV below the conduction-band bottom. (0/−1) lies 4.76 eV above the valence-band top and 3.36 eV below the conduction-band bottom. (−1/−2) lies 6.10 eV above the valence-band top and 2.02 eV below the conduction-band bottom. (−2/−3) lies 6.13 eV above the valence-band top and 1.99 eV below the conduction-band bottom. (−3/−5) lies 7.07 eV above the valence-band top and 1.05 eV below the conduction-band bottom. It takes more than one electron at once (negative U), and there the charge −4 lies 1.30 eV higher.", "Counting from the valence-band top, the study from r²SCAN's energies, in HSE06's gap of 8.11 eV on r²SCAN's structure, has (+2/+1) at 0.56 eV; (+1/0) at 4.18 eV; (0/−1) at 4.88 eV; (−1/−3) at 6.23 eV; (−3/−5) at 7.11 eV.", "At a charge of +1, it has 6 O at 1.98 Å, where Al had 6 O at 1.86 to 1.97 Å. At a charge of +2, with one unpaired electron and 67% of the atoms' spin on one Pt and one O, it has 6 O at 1.90 to 1.98 Å, where Al had 6 O at 1.86 to 1.97 Å. At a charge of 0, with one unpaired electron and 60% of the atoms' spin on one Pt, it has 6 O at 1.99 to 2.19 Å, where Al had 6 O at 1.86 to 1.97 Å. At a charge of −1, with two unpaired electrons and 66% of the atoms' spin on one Pt, it has 6 O at 2.09 to 2.22 Å, where Al had 6 O at 1.86 to 1.97 Å. At a charge of −2, with one unpaired electron and 68% of the atoms' spin on one Pt, it has 3 O at 1.98 to 2.13 Å, where Al had 6 O at 1.86 to 1.97 Å (of which 3 O are now 2.53 to 2.75 Å away), and lies 0.7 Å off the site.", "The defect's own relaxation in HSE06 gained 0.18 eV at +3, 0.09 eV at +2, 0.05 eV at +1, 0.03 eV at 0, 0.02 eV at −1, 0.02 eV at −2, 0.02 eV at −3, 0.33 eV at −4 and 1.52 eV at −5.", "At a charge of +1 the defect can capture an electron from the conduction-band bottom, which frees 4.06 eV. The atoms then move, by 1.6 amu^½ Å in mass-weighted distance, and give 1.63 eV to phonons, so the emission peaks at 2.43 eV. Of that relaxation, 0.49 eV is the correction for the cell's size, mostly for the ions' polarisation beyond it. The motion and its forces are only those within the cell. By the forces that set off that motion, the phonons' mean energy is 83 meV, and so the Huang–Rhys factor is 20. That makes the band 0.86 eV wide at half its height in the cold, and 0.90 eV at 300 K. The two states' parabolas cross 0.91 eV up, which is the classical barrier to capture without light. Any error in HSE06's gap passes into these energies. Stiff modes rule the phonons' mean energy, so the Huang–Rhys factor is a lower bound. This isn't the light of a transition within Pt's own d or f shells, which wasn't calculated. This hybrid's light, as it's calculated here, wasn't checked against measurement.", "Where Pt has a partly filled d or f shell, its levels are less sure, since its starting structures and spins come mostly from semilocal functionals, and a hybrid too can misplace such a shell. That near the valence-band top, and at so high a charge, (+2/+1) may not lie in the gap at all, given the error of the correction for the cell's size. At a charge of −5 the correction for the cell's size is 5.2 eV. It takes the charge as a point, and hasn't been tested here at so high a charge, so what rests on that state is less sure than usual.", "The charge −2 is stable by only 0.02 eV, which is within this method's error, so it may not be stable at all. In the study in r²SCAN, the last hole at a charge of +2 is bound hardly more deeply, if at all, than one that traps itself in the perfect crystal, which gains 0.80 eV with its self-interaction avoided. So it may belong or pass to the host, and that charge may not be stable. HSE06 often makes so wide a gap too narrow, by a few tenths of an eV or, in the widest, by over 2 eV, so levels may lie further from one edge or both than is given, and one just inside the true gap may be missed."], "on DD-RSH-CAM": ["Our DFT code then relaxed the perfect cell and twelve of the defect's structures in DD-RSH-CAM, on the same lattice. The perfect cell's atoms hardly moved. The valence-band top and the gap of 9.99 eV are DD-RSH-CAM's by our DFT code for the crystal's own cell, whose atoms were relaxed likewise, but on a k-mesh and with its symmetry kept. That widened the gap by 0.01 eV. DD-RSH-CAM's share of exact exchange falls from 100% at short range to 32% at long range, which is the inverse of the crystal's electronic permittivity, and is half way between at 0.3 Å.", "At each structure's end our DFT code searched for a lower electronic state, with the net spin free. The atoms were held in that search, so it can miss a state that is lower only once they have moved. For the states that count it found none more than 0.03 eV lower.", "At a charge of −5 the defect was also relaxed from the structure and spin that it has in HSE06, which gave no clearly lower state that it holds tightly. Last, this hybrid relaxed the defect straight from each supplied structure. At −4 and −5 that gave the state that counts, whose gain on relaxing is from there.", "With r²SCAN, VASP also relaxed the states that are stable or nearly so in a larger supercell, of 190 atoms whose images lie 12.7 Å apart, and corrected them likewise. That changed their energies by −0.01 eV at +2, 0.00 eV at +1, −0.05 eV at 0, −0.14 eV at −1, −0.26 eV at −2, −0.36 eV at −3, −0.19 eV at −4 and −0.53 eV at −5. One more state was run in that cell, but at a charge of +3, a carrier that was held in the first cell didn't stay localised there by our test, which can be too strict, so its energy is less sure. DD-RSH-CAM wasn't run in that cell, and its energies at those charges are given the same changes. A still larger cell might move a level by up to as much again, either way. Any other charge takes the change of the nearest one that was repeated.", "As the Fermi level rises through the gap, the defect's charge goes from +3 to +2, then +1, then 0, then −1, then −2, then −3, then −5. (+3/+2) lies 0.62 eV above the valence-band top and 9.37 eV below the conduction-band bottom. (+2/+1) lies 1.14 eV above the valence-band top and 8.85 eV below the conduction-band bottom. (+1/0) lies 5.08 eV above the valence-band top and 4.91 eV below the conduction-band bottom. (0/−1) lies 5.69 eV above the valence-band top and 4.30 eV below the conduction-band bottom. (−1/−2) lies 7.50 eV above the valence-band top and 2.49 eV below the conduction-band bottom. (−2/−3) lies 7.65 eV above the valence-band top and 2.34 eV below the conduction-band bottom. (−3/−5) lies 8.47 eV above the valence-band top and 1.52 eV below the conduction-band bottom. It takes more than one electron at once (negative U), and there the charge −4 lies 1.41 eV higher.", "Counting from the valence-band top, the study from r²SCAN's energies, in HSE06's gap of 8.1 eV, has (+2/+1) at 0.56 eV; (+1/0) at 4.18 eV; (0/−1) at 4.88 eV; (−1/−3) at 6.23 eV; (−3/−5) at 7.11 eV. That puts (+2/+1) 7.55 eV, (+1/0) 3.93 eV, (0/−1) 3.23 eV, (−1/−3) 1.88 eV and (−3/−5) 1.00 eV below HSE06's conduction-band bottom.", "At a charge of +1, it has 6 O at 1.97 Å, where Al had 6 O at 1.86 to 1.97 Å. At a charge of +2, with one unpaired electron and 66% of the atoms' spin on one O, it has 6 O at 1.89 to 1.97 Å, where Al had 6 O at 1.86 to 1.97 Å. At a charge of 0, with one unpaired electron and 63% of the atoms' spin on one Pt, it has 6 O at 1.99 to 2.19 Å, where Al had 6 O at 1.86 to 1.97 Å. At a charge of +3, with two unpaired electrons and 72% of the atoms' spin on two O, it has 6 O at 1.91 to 1.96 Å, where Al had 6 O at 1.86 to 1.97 Å. At a charge of −1, with two unpaired electrons and 69% of the atoms' spin on one Pt, it has 6 O at 2.09 to 2.21 Å, where Al had 6 O at 1.86 to 1.97 Å.", "The defect's own relaxation in DD-RSH-CAM gained 0.74 eV at +3, 0.35 eV at +2, 0.09 eV at +1, 0.05 eV at 0, 0.03 eV at −1, 0.06 eV at −2, 0.07 eV at −3, 0.35 eV at −4 and 1.52 eV at −5.", "At a charge of 0 the defect can capture a hole from the valence-band top, which frees 5.08 eV. The atoms then move, by 1.7 amu^½ Å in mass-weighted distance, and give 1.70 eV to phonons, so the emission peaks at 3.38 eV. Of that relaxation, 0.48 eV is the correction for the cell's size, mostly for the ions' polarisation beyond it. The motion and its forces are only those within the cell. By the forces that set off that motion, the phonons' mean energy is 77 meV, and so the Huang–Rhys factor is 22. That makes the band 0.85 eV wide at half its height in the cold, and 0.90 eV at 300 K. The two states' parabolas cross 1.7 eV up, which is the classical barrier to capture without light. Any error in DD-RSH-CAM's gap passes into these energies. Stiff modes rule the phonons' mean energy, so the Huang–Rhys factor is a lower bound. This isn't the light of a transition within Pt's own d or f shells, which wasn't calculated. This hybrid's light, as it's calculated here, wasn't checked against measurement.", "Where Pt has a partly filled d or f shell, its levels are less sure, since its starting structures and spins come mostly from semilocal functionals, and a hybrid too can misplace such a shell. At a charge of −5 the correction for the cell's size is 5.2 eV. It takes the charge as a point, and hasn't been tested here at so high a charge, so what rests on that state is less sure than usual.", "The charge −2 is stable by only 0.08 eV, which is within this method's error, so it may not be stable at all. In the study in r²SCAN, the last hole at a charge of +3 and +2 is bound hardly more deeply, if at all, than one that traps itself in the perfect crystal, which gains 0.80 eV with its self-interaction avoided. So it may belong or pass to the host, and those charges may not be stable. In our tests on oxides of Zn, Cd or main-group metals, DD-RSH-CAM's gap was usually wider than the measured one, in nine of them by 0.7 eV on average. So this gap may be too wide, and levels may lie nearer one edge or both than is given.", "The search can miss holes that are trapped on separate anions, and the hybrid was given a further start for them only where its notes say so, on one choice of atoms. So a state with several holes may lie lower than any here, by some tenths of an eV or more, which would move or add levels on the valence band's side.", "No charge more positive than +3 was calculated, though it may reach one, so a level may be missing, and the formation energy too high."]}, "run_times": ["HSE06 single point, with a search for lower states, in our DFT code (80 atoms): 145 s on 8 vCPUs (AMD EPYC).", "HSE06 relaxation, with a search for lower states, in our DFT code, 10 runs (80 atoms): 60 to 2,670 s each on 8 vCPUs (AMD EPYC, Intel Xeon).", "HSE06 band edges of the host in our DFT code (10 atoms): 10 s on 16 vCPUs (AMD EPYC).", "HSE06 relaxation of the host's own cell in our DFT code (10 atoms): 27 s on 8 vCPUs (Intel Xeon).", "HSE06 band edges of the host in our DFT code (10 atoms): 23 s on 8 vCPUs (AMD EPYC).", "HSE06 relaxation, with a search for lower states, in our DFT code (80 atoms): 24 s on one H200.", "DD-RSH-CAM single point, with a search for lower states, in our DFT code (80 atoms): 190 s on 8 vCPUs (AMD EPYC).", "DD-RSH-CAM relaxation, with a search for lower states, in our DFT code, 9 runs (80 atoms): 142 to 1,791 s each on 8 vCPUs (AMD EPYC, Intel Xeon).", "DD-RSH-CAM band edges of the host in our DFT code (10 atoms): 16 s on 16 vCPUs (AMD EPYC).", "DD-RSH-CAM relaxation of the host's own cell in our DFT code (10 atoms): 128 s on 8 vCPUs (Intel Xeon).", "DD-RSH-CAM band edges of the host in our DFT code (10 atoms): 110 s on 8 vCPUs (Intel Xeon).", "DD-RSH-CAM relaxation, with a search for lower states, in our DFT code, 2 runs (80 atoms): 23 to 33 s each on one H200.", "HSE06 relaxation, with a search for lower states, in our DFT code, 3 runs (80 atoms): 27 to 30 s each on one H100.", "HSE06 single point, with a search for lower states, in our DFT code (80 atoms): 16 s on one H200.", "DD-RSH-CAM relaxation, with a search for lower states, in our DFT code, 3 runs (80 atoms): 26 to 40 s each on one H100.", "DD-RSH-CAM single point, with a search for lower states, in our DFT code (80 atoms): 21 s on one H200.", "HSE06 single point of a reference in our DFT code, 2 runs (1 atoms): 11 to 17 s each on 8 vCPUs (AMD EPYC).", "r²SCAN single point, with a search for lower states, in our DFT code, 7 runs (80 atoms): 26 to 76 s each on 8 vCPUs (AMD EPYC).", "r²SCAN single point of a reference in our DFT code, 2 runs (1 atoms): 3 s each on 8 vCPUs (AMD EPYC).", "G₀W₀ of the host in our DFT code (10 atoms): 8 s on 16 vCPUs (AMD EPYC).", "G₀W₀ of a doped supercell in our DFT code (80 atoms): 64 s on 16 vCPUs (AMD EPYC)."]}